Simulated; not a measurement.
{"formula": "CaMg2Ga2", "space_group": "C2/m", "property": "optical response and colour of a metal", "method": {"name": "r²SCAN", "program": "dft", "known_error": "In our tests on 21 metals, its reflectance near 633 nm missed the measured one by 4 percentage points in the median, but by 19 to 28 in copper, TiN and AuAl₂, and in an earlier test by 38 in VN."}, "notes": ["The spectrum is that of independent particles, without local fields or spin–orbit coupling. The free electrons' damping isn't calculated, but taken as 0.1 eV. The transitions between bands are smeared by 0.1 eV, and their lifetimes, which would smooth peaks and dips, are left out.", "A reflectance is a flat surface's at normal incidence, and the colour is that of its mirror reflection in daylight. They and ε are means over polarisations. The film is free-standing and has that mean ε, and the sunlight is AM1.5G. The sphere is far smaller than the wavelength, and a value for a range is a mean over photon energy.", "The lowest plasmon is taken as the first energy at which ε₁ rises through zero with an ε₂ under 2, or under 5 if that zero is sharp. The strongest peak of energy loss can lie far higher. Over 8 eV ε₁ often grazes zero, so the plasmon can be many eV wide, and another zero could have counted. Its energy hasn't been tested against measurement."], "caution": "The crystal's structure or ground state is in some doubt; see the notes after the results.", "values": {"unscreened_plasma_energy_of_free_electrons_eV": 4.73, "least_unscreened_plasma_energy_over_polarisations_eV": 4.59, "polarisation_of_plasmon_and_onset": "none, as they are those of the mean ε", "lowest_plasmon_eV": 12.04, "interband_onset_eV": null, "reflectance_percent": {"450 nm": 62, "550 nm": 60, "633 nm": 57, "650 nm": 55}, "permittivity_at_633_nm": {"ε1": 3.3, "ε2": 27}, "interband_ε2": {"0.5 eV": 24, "0.75 eV": 20, "1 eV": 24, "1.25 eV": 22, "1.5 eV": 18, "2 eV": 28, "3 eV": 13, "5 eV": 4.4}, "colour_CIELAB": {"L*": 82, "a*": 0, "b*": -2, "C*": 2}, "sunlight_absorbed_by_an_opaque_piece_percent": 41, "daylight_through_a_10_nm_film_percent": 18, "width_of_hyperbolic_range_eV": 0.0, "absorption_of_a_small_sphere_in_water_um2_per_um3": {"400 to 700 nm": 14, "700 to 1350 nm": 6.3}, "mean_interband_ε2_from_800_to_2500_nm": 21}, "structure": {"cell": {"a": 11.162, "b": 4.145, "c": 5.203, "beta": 103.45}, "sites": [["Ca", "2a", 0, 0, 0], ["Mg", "4i", 0.3568, 0, 0.4302], ["Ga", "4i", 0.2758, 0, 0.8839]], "relaxed_in": "r²SCAN", "starting_structure": "a calculated one from the Alexandria database"}, "ground_state": {"method": "r²SCAN", "program": "dft", "energy_above_hull_meV_per_atom": 51, "magnetic_order": "none"}, "notes_on_the_results": {"notes": ["The free electrons' plasma energy is 4.73 eV (4.9 perpendicular to the ab plane, 4.7 along b and 4.6 along a). The mean ε₁ first rises through zero at 1.42 eV, but with an ε₂ of 20 that is too damped to count as a plasmon. The lowest zero that is sharp, or has little loss, is the plasmon at 12.04 eV.", "Up to 8 eV, the mean ε₂ of the transitions between bands has local peaks of 25 at 1.1 eV and 28 at 2.0 eV. It is already over 1 at 0.3 eV, the lowest energy that is looked at, so no onset is given. A clear window, in which it stays under 1 just above the plasmon, is looked for only where the plasmon lies under 5 eV.", "At 633 nm, by axis, ε is −1.3 + 23i at 28° from a, 2.4 + 26i at 15° from c and 8.7 + 33i along b. Depending on the polarisation, the reflectance runs from 54 to 59%, a contrast of 5 points.", "The absorption of a small sphere of it in water has no strong, clear peak between 0.5 and 5 eV, but rises to 121 μm² per μm³ by 5 eV. The sphere's plasmon needs ε₁ near −3.5 and a small ε₂.", "From 0.83 eV to 1.63 eV, ε₁ is negative for one polarisation and positive for another, and that is the widest of several such stretches. But to count as hyperbolic it has to be larger in size than ε₂ in both, and no such range is 0.05 eV wide. Within that stretch it comes nearest at 1.36 eV, where ε is −5.3 + 21i at 30° from a and 4.2 + 16i along b.", "The remaining notes are on the crystal's structure and ground state.", "The crystal lies 51 meV per atom above another structure of this formula, one from Alexandria in space group I4/mmm."]}, "run_times": {"this_property": ["r²SCAN single point with independent-particle optics (5 atoms, 576 k-points, 68 bands, k·p interpolation between the k-points): 67 s on 4 vCPUs (Intel Xeon)."]}}